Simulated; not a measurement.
{"formula": "Zr2Ir9Zn", "space_group": "P4/mmm", "property": "plasma frequency and Fermi velocity", "method": {"name": "r²SCAN", "program": "The DFT code and BoltzTraP2 26.3.1", "known_error": "In our tests on 28 metals, its plasma frequencies missed the measured ones by 13% in the median and were mostly too high, most of all in the magnets Fe and FeSn, at 1.7 and 2.6 times the measured."}, "notes": ["BoltzTraP2 interpolated the bands from 6768 irreducible k-points. The sums over the Fermi surface are at 300 K, without spin–orbit coupling. The plasma frequency is Drude's, unscreened. All electrons are taken to have one mean free path λ, which isn't calculated. Correlations that make electrons heavier are left out.", "These are the figures of the magnetic order that is given, and can change much with that order."], "caution": "The crystal's structure or ground state is in some doubt; see the notes after the results.", "values": {"plasma_frequency_eV": 4.66, "rms_fermi_velocity_1e5_m_per_s": 3.84, "resistivity_times_mean_free_path_1e-16_ohm_m2": 10.2, "lowest_plasma_frequency_eV": 3.54, "highest_plasma_frequency_eV": 5.12, "resistivity_times_mean_free_path_along_best_axis_1e-16_ohm_m2": 8.31, "resistivity_times_mean_free_path_along_worst_axis_1e-16_ohm_m2": 18.3}, "structure": {"cell": {"a": 3.939, "c": 11.631}, "sites": [["Zr", "2g", 0, 0, 0.328], ["Ir", "1c", 0.5, 0.5, 0], ["Ir", "2e", 0, 0.5, 0.5], ["Ir", "2h", 0.5, 0.5, 0.3315], ["Ir", "4i", 0, 0.5, 0.1587], ["Zn", "1a", 0, 0, 0]], "relaxed_in": "r²SCAN", "starting_structure": "a calculated one from the Alexandria database"}, "ground_state": {"method": "r²SCAN", "program": "dft", "energy_above_hull_meV_per_atom": 61, "magnetic_order": "antiferromagnetic", "kind_of_order_is_decided_in_this_method": false}, "notes_on_the_results": {"notes": ["The plasma frequency is 5.12 eV in the ab plane and 3.54 along c, with a root mean square of 4.66. On their own k-mesh, these sums have 0.85 states per eV and atom at the Fermi level.", "The resistivity times λ is 8.31 × 10⁻¹⁶ Ω m² in the ab plane and 18.3 along c, with a harmonic mean of 10.2.", "The remaining notes are on the crystal's structure and ground state.", "The magnetic order is undecided, since the lowest states are too close to rank with confidence. DFT often gives a metal weak moments that the real one lacks, so this one's may not be real.", "The moments vanish in a run with spin–orbit coupling, so the magnetic order that is given may exist only without it."]}, "run_times": {"this_property": ["r²SCAN single point with band energies, 61 runs (24 atoms, 324 k-points, spin-polarised): from 58 s (bands at 195 k-points) to 4.1 min (bands at 241 k-points) on 16 vCPUs, summing to 2.3 h.", "BoltzTraP2, band interpolation and Boltzmann transport, 6 runs (24 atoms, 54 bands): from 6 s (36 irreducible k-points) to 97 s (2,604 irreducible k-points) on 4 vCPUs, summing to 2.6 min.", "BoltzTraP2, band interpolation and Boltzmann transport (24 atoms, 54 bands, 6,768 irreducible k-points): 3.9 min on 32 vCPUs (Intel Xeon).", "Together these used 40 vCPU-hours."]}}